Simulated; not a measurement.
{"formula": "V13Ga3", "space_group": "Amm2", "property": "Bader charges", "method": {"name": "r²SCAN, with Bader's analysis of the density", "program": "our DFT code", "known_error": "In our tests on over 100 crystals, our DFT code's and VASP's mean charges of an element differed by 0.01 e in the median, and by about 0.3 e at most, in perchlorates, where our DFT code's match a calculation with all the electrons."}, "notes": ["Sites are numbered by element in the order of the structure's list, and are given only where an element's atoms differ by 0.05 e or more.", "A Bader charge is not an oxidation state: in a salt it's usually smaller, and in an alloy it also counts how the atoms share the space.", "Our own script averages the atoms' charges, and gives any maximum of the density on a bond between two like atoms of a non-metal or metalloid to those atoms.", "Electrons between the atoms, as in an electride, count as an atom's unless the density has a maximum there.", "The remaining notes are on the crystal's structure and ground state.", "r²SCAN can give a metal moments that are too large, or that the real one lacks, and can choose the wrong order."], "values": {"mean_charges_e": {"V": 0.24, "Ga": -1.06}, "charges_of_unlike_sites_e": {"V1": 0.13, "V2": 0.13, "V3": 0.21, "V4": 0.16, "V5": 0.23, "V6": 0.37, "V7": 0.3}, "mean_basin_volumes_Å3": {"V": 12.9, "Ga": 17.5}}, "structure": {"cell": {"a": 8.517, "b": 5.949, "c": 8.694}, "sites": [["V", "2a", 0, 0, 0], ["V", "2a", 0, 0, 0.4867], ["V", "2b", 0.5, 0, 0.015], ["V", "4c", 0.2541, 0, 0.7465], ["V", "4d", 0, 0.2294, 0.7443], ["V", "4e", 0.5, 0.2514, 0.2709], ["V", "8f", 0.2452, 0.2512, 0.4919], ["Ga", "2b", 0.5, 0, 0.5261], ["Ga", "4c", 0.2432, 0, 0.2391]], "relaxed_in": "r²SCAN", "starting_structure": "a calculated one from the Alexandria database"}, "ground_state": {"method": "r²SCAN", "program": "our DFT code", "energy_above_hull_meV_per_atom": 16, "magnetic_order": "antiferromagnetic"}, "run_times": {"this_property": ["Our DFT code, r²SCAN single point with Bader charges (32 atoms, 192 k-points, spin-polarised): 4.8 min on 16 vCPUs (AMD EPYC)."]}}